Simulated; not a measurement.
{"what": "Modifying a surface, as before an etch: O replaced by S, on bare tetragonal SrTiO₃(001), SrO-ended", "coverage": "1 exchange in the cell, which is 0.8 per nm², or 1/4 for each (1×1) cell of the unreconstructed face (a tetragonal cell, with twice the cubic one's area)", "series": "The coverage changes, through 1, 3, 6, 9, 12 and 18 in the cell.", "method": "Plane-wave PAW DFT in our DFT code, with a smooth cutoff centred on 570 eV, a Γ-centred 2×2 mesh, a dipole correction, and Gaussian smearing of 0.02 eV, extrapolated to zero. Slabs and gases were relaxed in r²SCAN+rVV10. RPBE, rev-vdW-DF2 and HSE06 are single points on the r²SCAN+rVV10 structures and lattice, and of those only rev-vdW-DF2 has dispersion. The cell keeps the untreated lattice, so a modified layer can be strained. Energies have no zero-point, thermal or spin–orbit terms, and none is a barrier. Each slab's energy had a search for lower electronic states, spin-polarised ones included (a lighter one in HSE06). Each gas is the lowest of a few shapes, in each functional's own lowest spin, which needn't be the measured ground state.", "starting_surface": "Sr₂₄Ti₁₆O₅₆, over 121.1 Å². The slab was cut from the bulk crystal, with 5 planes, of which the lowest 2 are held. Its back is bare and relaxed. This slab is the plain cut of the crystal's low-temperature form, and leaves out any reconstruction of the real face.", "search": "Basin hopping with short anneals, on the learned potentials PET-MAD-XS and PET-MAD-S (1.6), which have no spin, tried 5,812 structures, with the added atoms on the surface, in its bonds and beneath it. The surface's own atoms could move, but none was added or lost beyond the exchange, which fixes only the net composition. A structure didn't count if a molecule had come off, if two like added atoms had bonded, if one lay among the held atoms, or if it stood over 6 Å above the starting top. DFT calculated 1 of them and relaxed 1, with PET-MAD-S choosing the optimiser's steps. The lowest in this cell needn't be the real surface's form, nor one that it can reach.", "known_errors": "This surface's values haven't been checked against measurements. On elemental metals, r²SCAN+rVV10 overbound 14 measured adatoms by a mean 12% of their bonds (0.41 eV), and RPBE erred by 5%. Against nine measured enthalpies of reactions among main-group gases, the bare electronic energies were off by a mean 2% (0.16 eV) in r²SCAN+rVV10, 8% in RPBE, 5% in rev-vdW-DF2 and 2% in HSE06. Against four of tungsten's fluorides, which also lack spin–orbit coupling, r²SCAN+rVV10 overbound by a mean 7% (0.9 eV). Removal energies haven't been checked against measurements, and aren't etch rates. They can jump by several eV between coverages, with how well the hole heals. Of about 1,600 whose remaining atoms another calculation also reached, a fifth were over 10% lower with the rest in its lowest known form. RPBE's removal energies can be far below the others'. In one test each on Si, TiN and HfO₂, relaxing the slabs in RPBE at its own volume raised them by 1, 5 and 19% (up to 0.65 eV), which closed under a fifth of that difference. A second search, twice as hard and from another seed, ended over 0.05 eV a cell above or below the first in 3 of 78 plain overlayers, and in 33 of 76 rebuilt layers. Those 33 differed by a median 3% of the mean reaction energy (0.04 eV), and four by over 10%. On the same structures and one k-point, VASP differed from our DFT code by a mean 0.7% in both 173 reaction energies (0.01 eV) and 100 removal energies (0.03 eV).", "lowest_structure_in_r²SCAN+rVV10": "The added atoms lie on the surface, and break none of its back bonds.", "reaction_energies_eV (negative is downhill)": [{"reaction": "O(surface) + H₂S(g) → S(surface) + H₂O(g)", "mean_from_the_starting_surface": {"r²SCAN+rVV10": -1.36, "RPBE": -1.29, "rev-vdW-DF2": -1.22, "HSE06": -1.47}, "methods_on_its_sign": "they agree"}, {"reaction": "O(surface) + 1/2 S₂(g) → S(surface) + 1/2 O₂(g)", "mean_from_the_starting_surface": {"r²SCAN+rVV10": 0.31, "RPBE": 0.31, "rev-vdW-DF2": 0.44, "HSE06": 0.2}, "methods_on_its_sign": "they agree"}], "the_modified_layer": {"about": "All in r²SCAN+rVV10, as means over each group. For the surface's own atoms, two numbers are the values before and after the modification. Bonds are judged by distance. A back bond joins two of the starting surface's atoms, other than H and terminal groups, and counts as broken once it's 25% longer or another atom has gone into it. ICOHP (more negative for a stronger covalent bond, and not a bond energy) and the bond order ICOBI come from our DFT code's own, still provisional projection, and compare only between bonds of the same elements. Bader's charges are left out where their basins are in doubt. Löwdin's depend on the projection, and show only trends.", "added_atoms": [{"atoms": "1 S, bonded to 4 Sr and 1 Ti", "height_over_those_Å": 1.32, "Bader_charge_e": -1.49, "Löwdin_charge_e": -1.26, "S–Ti": {"length_Å": 2.856, "ICOHP_eV": -1.64, "ICOBI": 0.35}, "S–Sr": {"length_Å": 2.97, "ICOHP_eV": -1.13, "ICOBI": 0.19}}], "lowest_and_highest_added_atom_over_the_starting_top_Å": [0.83, 0.83], "mean_distance_to_the_nearest_like_added_atom_Å": {"S": 11.0}, "the_surface's_atoms": [{"atoms": "4 Sr, bonded to 1 S of the added atoms", "rise_Å": 0.08, "Bader_charge_e": [1.61, 1.6], "change_of_Löwdin_charge_e": -0.02, "back_bonds_an_atom": {"before": 6.8, "kept": 6.2, "lost_in_the_exchange": 0.5, "new": {"O": 0.5}}, "kept_back_bonds": {"to": "O", "length_Å": [2.671, 2.703], "ICOHP_eV": [-0.63, -0.58], "ICOBI": [0.088, 0.079]}}, {"atoms": "1 Ti, bonded to 1 S of the added atoms", "rise_Å": -0.11, "Bader_charge_e": [2.32, 2.27], "change_of_Löwdin_charge_e": -0.04, "back_bonds_an_atom": {"before": 6.0, "kept": 5.0, "lost_in_the_exchange": 1.0}, "kept_back_bonds": {"to": "O", "length_Å": [1.957, 1.913], "ICOHP_eV": [-4.44, -4.98], "ICOBI": [0.62, 0.738]}}], "broken_back_bonds_in_the_cell": 0}, "levels_eV": {"about": "The edges are the highest filled and lowest empty levels on the mesh, from the vacuum over the top face. The whole slab's are often states of its untreated back, so the upper half's take only levels with a third or more of their weight above about the starting slab's middle, and can jump by 1 eV or more as a level crosses that share. They are a thin slab's, which may be surface states, and aren't the bulk's ionisation energy or electron affinity.", "edges": {"r²SCAN+rVV10": {"before": {"whole_slab": [-4.13, -1.73], "upper_half": [-4.13, -1.73]}, "after": {"whole_slab": [-4.53, -2.43], "upper_half": [-4.53, -2.34]}}, "HSE06": {"before": {"whole_slab": [-4.77, -1.25], "upper_half": [-4.77, -1.25]}, "after": {"whole_slab": [-4.94, -1.95], "upper_half": [-4.94, -1.85]}}}, "rise_of_the_vacuum_level_over_the_held_atoms'_potential": {"r²SCAN+rVV10": 0.72, "RPBE": 0.69, "rev-vdW-DF2": 0.68, "HSE06": 0.73}}, "other_structures": {"others_that_r²SCAN+rVV10_relaxed_to_within_0.01_to_0.2_eV_a_cell": 0}, "structure": {"about": "Relaxed in r²SCAN+rVV10, in Cartesian Å, and without its 40 deepest atoms.", "cell": [[11.005, 0.0, 0.0], [0.0, 11.005, 0.0], [0.0, 0.0, 27.0]], "added": ["S 2.75 8.25 10.66"], "others": ["O 8.25 8.26 9.84", "O 2.75 2.75 9.84", "O 5.57 0.08 9.82", "O 10.93 0.08 9.82", "O 5.57 5.43 9.82", "O 10.93 5.43 9.82", "O 8.25 2.75 9.80", "Sr 2.75 0.07 9.72", "Sr 10.94 8.25 9.72", "Sr 2.75 5.44 9.72", "Sr 5.57 8.25 9.72", "Sr 8.25 0.03 9.64", "Sr 10.97 2.75 9.64", "Sr 5.54 2.75 9.64", "Sr 8.25 5.47 9.64", "O 1.33 9.56 7.97", "O 1.45 6.84 7.97", "O 4.05 9.67 7.97", "O 4.17 6.95 7.97", "Ti 5.50 11.00 7.94", "Ti 0.00 11.00 7.94", "Ti 0.00 5.50 7.94", "Ti 5.50 5.50 7.94", "Ti 8.25 8.25 7.93", "Ti 2.75 2.75 7.93", "O 1.43 1.32 7.88", "O 6.82 9.58 7.88", "O 6.93 6.83 7.88", "Ti 8.25 2.75 7.88", "O 1.32 4.07 7.88", "O 9.68 6.93 7.87", "O 4.07 4.18 7.87", "O 9.57 9.68 7.87", "O 4.18 1.43 7.87", "O 6.93 1.33 7.83", "O 6.82 4.07 7.83", "O 9.68 1.43 7.83", "O 9.57 4.18 7.83", "Ti 2.75 8.25 7.81", "O 2.74 8.25 5.96", "Sr 5.56 8.25 5.93", "Sr 2.75 0.06 5.93", "Sr 2.75 5.45 5.93", "Sr 10.95 8.26 5.93", "Sr 8.25 0.00 5.92", "Sr 11.00 2.75 5.92", "Sr 5.50 2.75 5.92", "Sr 8.25 5.50 5.92", "O 0.03 10.98 5.92", "O 0.03 5.53 5.92", "O 5.47 10.98 5.92", "O 5.48 5.53 5.92", "O 2.74 2.75 5.91", "O 8.25 8.26 5.91", "O 8.25 2.75 5.89"]}, "beyond_DFT": {"method": "The RPA is exact exchange and the random-phase approximation's correlation on PBEsol's orbitals, in our DFT code, as single points without spin on the r²SCAN+rVV10 structures, and rSE adds renormalised single excitations. The slabs have one shifted k-point, or 2×2 where that needed a large correction, and 10 Å or more of vacuum, and the response a cutoff of 200 eV, with our DFT code's own corrections for the mesh and that cutoff. A 2×2 mesh moved three such energies by at most 2%, and six with large corrections by 1 to 22% (about 0.02 eV at most). 400 eV moved three on Si(100) by about 1%. These values haven't been checked against measurements.", "k_mesh": "1×1", "reaction": "O(surface) + H₂S(g) → S(surface) + H₂O(g)", "mean_from_the_starting_surface_eV": {"RPA": -1.36, "RPA+rSE": -1.04}, "doubts": ["rSE may overbind on a metal with an empty d shell: against 13 measured adsorptions on TiO₂ it did so by a mean 29% (0.23 eV), where the plain RPA erred by 8%."]}, "run_times": ["r²SCAN+rVV10 relaxation of the starting surface in our DFT code, with other functionals' single points (96 atoms): 449 s on 16 vCPUs (AMD EPYC).", "r²SCAN+rVV10 relaxations of a gas in our DFT code, with other functionals' single points, 4 runs (2 to 3 atoms): 143 to 800 s each on 8 vCPUs (AMD EPYC).", "relaxations with the treatment undone, on the learned potential PET-MAD-S (1.6): 157 s on 16 vCPUs (Intel Xeon 6975P-C).", "HSE06 single points in our DFT code, from r²SCAN+rVV10's states (96 atoms): 1,074 s on 32 vCPUs (Intel Xeon).", "basin hopping on the learned potentials PET-MAD-XS and PET-MAD-S (1.6), 2 runs (96 atoms): 752 to 1,643 s each on 16 vCPUs (AMD EPYC, Intel Xeon).", "r²SCAN+rVV10 relaxations of a coverage's candidates in our DFT code, with other functionals' single points (96 atoms): 809 s on 16 vCPUs (Intel Xeon 6975P-C).", "HSE06 single points in our DFT code, from r²SCAN+rVV10's states (96 atoms): 47 s on one H100.", "the RPA on PBEsol's orbitals, in our DFT code, 4 runs (3 to 96 atoms): 13 to 48 s each on one H100."]}